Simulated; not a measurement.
{"formula": "YRhPtAu", "space_group": "Pmmm", "property": "optical response and colour of a metal", "method": {"name": "r²SCAN", "program": "dft", "known_error": "In our tests on 21 metals, its reflectance near 633 nm missed the measured one by 4 percentage points in the median, but by 19 to 28 in copper, TiN and AuAl₂, and in an earlier test by 38 in VN."}, "notes": ["The spectrum is that of independent particles, without local fields or spin–orbit coupling. The free electrons' damping isn't calculated, but taken as 0.1 eV. The transitions between bands are smeared by 0.1 eV, and their lifetimes, which would smooth peaks and dips, are left out.", "A reflectance is a flat surface's at normal incidence, and the colour is that of its mirror reflection in daylight. They and ε are means over polarisations. The film is free-standing and has that mean ε, and the sunlight is AM1.5G. The sphere is far smaller than the wavelength, and a value for a range is a mean over photon energy.", "r²SCAN puts the filled d bands of Au too high, so any transitions from them begin too low, in a true metal by some tenths of an eV.", "The lowest plasmon is taken as the first energy at which ε₁ rises through zero with an ε₂ under 2, or under 5 if that zero is sharp. The strongest peak of energy loss can lie far higher. Over 8 eV ε₁ often grazes zero, so the plasmon can be many eV wide, and another zero could have counted. Its energy hasn't been tested against measurement."], "structure": {"cell": {"a": 3.99, "b": 4.147, "c": 4.216}, "sites": [["Y", "1a", 0, 0, 0], ["Rh", "1f", 0.5, 0.5, 0], ["Pt", "1d", 0.5, 0, 0.5], ["Au", "1g", 0, 0.5, 0.5]], "relaxed_in": "r²SCAN", "starting_structure": "a calculated one from the Alexandria database"}, "values": {"unscreened_plasma_energy_of_free_electrons_eV": 4.36, "least_unscreened_plasma_energy_over_polarisations_eV": 4.05, "polarisation_of_plasmon_and_onset": "along c", "lowest_plasmon_eV": 12.54, "interband_onset_eV": null, "reflectance_percent": {"450 nm": 54, "550 nm": 57, "633 nm": 53, "650 nm": 52}, "permittivity_at_633_nm": {"ε1": 14, "ε2": 26}, "interband_ε2": {"0.5 eV": 48, "0.75 eV": 16, "1 eV": 13, "1.25 eV": 19, "1.5 eV": 16, "2 eV": 27, "3 eV": 21, "5 eV": 7.5}, "colour_CIELAB": {"L*": 79, "a*": -2, "b*": 1, "C*": 2}, "sunlight_absorbed_by_an_opaque_piece_percent": 45, "daylight_through_a_10_nm_film_percent": 16, "width_of_hyperbolic_range_eV": 0.0, "absorption_of_a_small_sphere_in_water_um2_per_um3": {"400 to 700 nm": 10, "700 to 1350 nm": 5.3}, "mean_interband_ε2_from_800_to_2500_nm": 19}, "ground_state": {"method": "r²SCAN", "program": "dft", "energy_above_hull_meV_per_atom": 11, "magnetic_order": "none"}, "notes_on_the_results": {"notes": ["The free electrons' plasma energy is 4.36 eV (4.1 along a, 4.2 along b and 4.8 along c). The plasmon is given for light polarised along c, where the crystal conducts best. That polarisation's ε₁ first rises through zero at 1.02 eV, but with an ε₂ of 14 that is too damped to count as a plasmon. The lowest zero that is sharp, or has little loss, is the plasmon at 12.54 eV.", "Up to 8 eV, the mean ε₂ of the transitions between bands has a local peak of 29 at 2.2 eV. For light polarised along c, the ε₂ of the transitions between bands is already over 1 at 0.3 eV, the lowest energy that is looked at, so no onset is given. A clear window, in which it stays under 1 just above the plasmon, is looked for only where the plasmon lies under 5 eV.", "At 633 nm, depending on the polarisation, it reflects 55% along a, 51% along b and 54% along c, a contrast of 5 points by the unrounded values.", "Between 0.5 and 5 eV, a small sphere of it in water absorbs with its most prominent peak at 0.88 eV, where its cross-section for each volume is 6.2 μm² per μm³ and ε is −1.4 + 8.6i for the polarisation that absorbs most. By 5 eV that cross-section has risen further, to 69. The sphere's plasmon needs ε₁ near −3.5 and a small ε₂.", "From 6.38 eV to 7.88 eV, ε₁ is negative for one polarisation and positive for another, and that is the widest of several such stretches. But to count as hyperbolic it has to be larger in size than ε₂ in both, and no such range is 0.05 eV wide. Within that stretch it comes nearest at 7.32 eV, where ε is −1.5 + 3.4i along a, −0.53 + 4.3i along b and 0.68 + 5.0i along c."]}, "run_times": {"this_property": ["r²SCAN single point with independent-particle optics (4 atoms, 896 k-points, 448-point k-mesh for the optics, 70 bands, k·p interpolation between the k-points): 41 s on 4 vCPUs (AMD EPYC)."]}}